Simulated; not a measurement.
{"formula": "AgPtRhO4", "space_group": "Imma", "property": "Bader charges", "method": {"name": "r²SCAN, with Bader's analysis of the density", "program": "our DFT code", "known_error": "In our tests on over 100 crystals, our DFT code's and VASP's mean charges of an element differed by 0.01 e in the median, and by about 0.3 e at most, in perchlorates, where our DFT code's match a calculation with all the electrons."}, "notes": ["A Bader charge is not an oxidation state: in a salt it's usually smaller, and in an alloy it also counts how the atoms share the space.", "Our own script averages the atoms' charges, and gives any maximum of the density on a bond between two like atoms of a non-metal or metalloid to those atoms.", "The values leave out spin–orbit coupling.", "The remaining notes are on the crystal's structure and ground state.", "r²SCAN puts Cu's and Ag's filled d levels too high, so such a compound's gap is typically 0.8 to 1.5 eV too narrow, and can close."], "values": {"mean_charges_e": {"Ag": 0.73, "Pt": 1.53, "Rh": 1.36, "O": -0.9}, "mean_basin_volumes_Å3": {"Ag": 19.9, "Pt": 13.5, "Rh": 12.6, "O": 10.5}}, "structure": {"cell": {"a": 6.247, "b": 6.327, "c": 8.885}, "sites": [["Ag", "4e", 0, 0.25, 0.6314], ["Pt", "4a", 0, 0, 0], ["Rh", "4c", 0.25, 0.25, 0.25], ["O", "8h", 0, 0.0425, 0.2275], ["O", "8i", 0.2063, 0.25, 0.02]], "relaxed_in": "r²SCAN", "starting_structure": "a calculated one from the Alexandria database"}, "ground_state": {"method": "r²SCAN", "program": "our DFT code", "energy_above_hull_meV_per_atom": 41, "magnetic_order": "none"}, "run_times": {"this_property": ["Our DFT code, r²SCAN single point with Bader charges (14 atoms, 6×6×6 k-mesh): 23 s on 4 vCPUs (AMD EPYC)."]}}